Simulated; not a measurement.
{"formula": "Sr3Lu4O9", "space_group": "R3", "property": "electronic permittivity and Born charges", "method": {"name": "HSE06 perturbation theory, with the ions held, on the structure from r²SCAN", "program": "dft", "known_error": "In our tests of HSE06 on 19 crystals without moments, the electronic permittivity was typically 2% from the measured one, and at worst 35% too low."}, "notes": ["The indices and the reflectance, at normal incidence, hold well below the gap and above the vibrations, and the polarisability is by Clausius and Mossotti's relation. A single permittivity is a mean over directions, and the single index and the reflectance follow from the mean electronic permittivity. The principal indices are listed lowest first, and the birefringence is their spread.", "Tensors have x along a and y in the plane of a and b, and a Born tensor is that of the atom at its site's listed position, with a row for each direction of the field. An element's sites are numbered in the structure's order.", "The structure's stability wasn't tested in HSE06.", "The remaining notes are on the crystal's structure and ground state.", "The gap in r²SCAN is typically 20 to 30% too narrow, by our tests."], "values": {"electronic_permittivity": 3.5, "refractive_index": 1.87, "principal_refractive_indices": [1.864, 1.864, 1.888], "birefringence": 0.024, "reflectance_below_the_gap": 0.092, "electronic_polarisability_Å3_per_formula_unit": 26.6, "electronic_permittivity_tensor": [[3.47, 0, 0], [0, 3.47, 0], [0, 0, 3.56]], "born_charges_e": [{"site": "Sr1", "mean": 2.43, "tensor": [[2.47, 0.01, 0], [-0.01, 2.47, 0], [0, 0, 2.34]]}, {"site": "Sr2", "mean": 2.45, "tensor": [[2.59, 0.01, 0], [-0.01, 2.59, 0], [0, 0, 2.16]]}, {"site": "Sr3", "mean": 2.52, "tensor": [[2.68, 0.02, 0], [-0.02, 2.68, 0], [0, 0, 2.2]]}, {"site": "Lu1", "mean": 3.61, "tensor": [[3.16, -0.03, 0], [0.03, 3.16, 0], [0, 0, 4.5]]}, {"site": "Lu2", "mean": 3.44, "tensor": [[3.34, 0.05, 0], [-0.05, 3.34, 0], [0, 0, 3.64]]}, {"site": "Lu3", "mean": 3.37, "tensor": [[3.43, 0.05, 0], [-0.05, 3.43, 0], [0, 0, 3.27]]}, {"site": "Lu4", "mean": 3.7, "tensor": [[3.58, -0.15, 0], [0.15, 3.58, 0], [0, 0, 3.95]]}, {"site": "O1", "mean": -2.36, "tensor": [[-2.63, -0.38, 0.14], [-0.4, -2.03, 0.49], [0.25, 0.48, -2.43]]}, {"site": "O2", "mean": -2.4, "tensor": [[-1.88, -0.04, 0.22], [-0.05, -2.88, -0.38], [0.19, -0.45, -2.45]]}, {"site": "O3", "mean": -2.41, "tensor": [[-2.61, 0.41, -0.51], [0.41, -2.15, 0.27], [-0.65, 0.26, -2.47]]}]}, "structure": {"cell": {"a": 5.862, "c": 24.71}, "sites": [["Sr", "3a", 0, 0, 0], ["Sr", "3a", 0, 0, 0.1704], ["Sr", "3a", 0, 0, 0.568], ["Lu", "3a", 0, 0, 0.3047], ["Lu", "3a", 0, 0, 0.4296], ["Lu", "3a", 0, 0, 0.743], ["Lu", "3a", 0, 0, 0.8685], ["O", "9b", 0.0218, 0.6133, 0.0351], ["O", "9b", 0.0821, 0.3449, 0.4775], ["O", "9b", 0.0875, 0.7491, 0.9188]], "relaxed_in": "r²SCAN", "starting_structure": "a guess, made by putting other elements into another crystal's structure, and relaxing or resizing it with learned potentials"}, "ground_state": {"method": "r²SCAN", "program": "dft", "energy_above_hull_meV_per_atom": 53, "magnetic_order": "none"}, "run_times": {"this_property": ["HSE06 single point (16 atoms, 16 k-points): 16 s on 16 vCPUs (AMD EPYC).", "HSE06 DFPT permittivity and Born charges with their ground state (16 atoms, 16 k-points): 5.2 min on 16 vCPUs (AMD EPYC).", "Together these used 88 vCPU-minutes."]}}